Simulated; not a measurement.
{"material": "amorphous Si₃₀Te₅₀S₂₀", "nominal_atomic_percent": {"S": 20.0, "Si": 30.0, "Te": 50.0}, "how_its_cells_were_made": "A learned potential (a NEP) cooled 6 melts of about 100 atoms (starting temperature 1200 K) at 0.7 K/ps, under 0.3 GPa, and another, PET-MAD, annealed them. VASP, in r²SCAN+rVV10 without spin, then relaxed each glass's atoms and volume at 0 K. The melts were cooled under a load, which was chosen to bring six trial glasses near their measured densities. So fast a quench leaves more disorder than a real glass has, and the composition may really crystallise or unmix.", "cell": "Number 5 of 6. One cell's values scatter about the glass's.", "atoms_in_the_cell": {"S": 20, "Si": 30, "Te": 50}, "structure": {"method": "A learned potential's quench, last relaxed in r²SCAN+rVV10 by our DFT code.", "cubic_cell_side_angstrom": 14.958, "positions_angstrom": {"S": [[6.59, 6.21, 5.83], [3.19, 4.5, 5.63], [0.87, 5.24, 0.0], [5.83, 7.39, 8.77], [7.5, 0.93, 0.59], [4.17, 1.93, 0.95], [2.28, 6.0, 8.4], [2.27, 5.87, 2.91], [13.15, 4.93, 13.21], [0.98, 11.12, 4.6], [4.69, 12.15, 3.09], [10.92, 13.55, 9.78], [10.78, 6.99, 11.13], [4.8, 14.02, 14.46], [13.12, 9.52, 5.87], [4.21, 6.62, 0.18], [11.55, 5.85, 4.99], [0.21, 6.49, 5.68], [10.35, 3.78, 11.72], [8.58, 9.38, 10.74]], "Si": [[8.6, 0.97, 2.39], [9.37, 12.76, 8.57], [3.75, 8.6, 14.41], [1.38, 13.06, 5.51], [0.23, 5.92, 3.6], [9.54, 14.49, 11.12], [5.52, 14.15, 3.22], [11.58, 10.02, 7.29], [2.16, 12.46, 9.21], [6.61, 5.6, 7.89], [3.09, 4.12, 7.74], [2.26, 6.31, 6.27], [6.04, 10.98, 1.89], [5.68, 7.96, 6.7], [11.58, 6.78, 3.06], [0.18, 3.48, 9.91], [10.85, 2.18, 4.0], [5.51, 0.26, 1.12], [2.19, 6.64, 0.92], [1.42, 9.62, 11.68], [8.35, 8.17, 1.82], [8.07, 11.3, 9.9], [9.32, 5.46, 10.83], [3.86, 0.96, 14.01], [12.47, 4.12, 11.33], [1.69, 13.62, 12.1], [13.91, 11.4, 5.22], [0.2, 5.72, 12.96], [10.34, 8.62, 9.79], [12.29, 3.86, 4.74]], "Te": [[6.74, 10.22, 6.29], [5.33, 10.54, 14.45], [9.0, 4.91, 8.38], [0.19, 13.81, 10.08], [13.46, 5.35, 9.34], [14.61, 13.62, 2.05], [12.15, 11.63, 0.16], [8.71, 1.47, 9.75], [5.11, 1.94, 12.04], [12.49, 12.55, 3.45], [3.89, 13.19, 10.96], [3.4, 8.48, 5.76], [1.83, 4.39, 11.59], [10.83, 0.31, 13.12], [8.03, 13.77, 3.72], [8.13, 5.68, 1.73], [7.61, 14.55, 8.04], [3.65, 8.5, 11.89], [1.46, 10.02, 9.18], [3.32, 13.26, 7.09], [8.38, 11.92, 1.51], [12.34, 2.86, 7.07], [14.24, 13.18, 6.95], [10.98, 1.06, 1.73], [1.68, 9.08, 0.78], [10.12, 7.99, 7.38], [6.17, 8.71, 3.01], [10.41, 12.06, 6.4], [14.45, 8.07, 12.32], [12.76, 13.28, 12.99], [8.35, 2.67, 4.21], [8.57, 9.37, 14.49], [11.33, 9.19, 14.18], [5.83, 11.05, 8.77], [11.93, 0.55, 5.54], [13.46, 1.85, 10.89], [12.33, 10.15, 9.71], [0.92, 11.53, 13.32], [5.39, 3.5, 8.53], [13.83, 7.69, 2.4], [7.13, 5.91, 12.05], [6.92, 3.56, 13.43], [1.39, 0.59, 13.68], [14.34, 3.58, 3.29], [1.59, 2.17, 8.29], [7.82, 12.81, 11.92], [10.78, 5.36, 1.14], [4.61, 0.71, 4.87], [10.23, 8.89, 3.34], [1.65, 14.83, 3.73]]}}, "density": {"method": "The volume that VASP's r²SCAN+rVV10 gave after the learned potential's quench.", "known_error": "It was about 4% under the measured density in 32 chalcogenide glasses and films.", "g_per_cm3": 3.9}, "thermal_conductivity": {"method": "Calculated by the harmonic theory of Allen and Feldman, in r²SCAN+rVV10 without spin, by our plane-wave PAW DFT code. That relaxed the cell's atoms again at its volume, to 0.003 eV/Å, and found its force constants by perturbation theory, at 300 eV and Γ. They were interpolated to 4×4×4 wavevectors, with the long-ranged forces of the Born charges. A mode's diffusivity sums its couplings to the others by the heat flux, and we gave that sum's delta function a Gaussian's standard deviation of 0.46 meV, which is four spacings of the lower half of the modes. The modes have Bose–Einstein statistics, and the structure is frozen at every temperature. Anharmonicity, the long free paths of sound waves, any electrons' heat and a film's interfaces are left out.", "known_error": "It usually reads low, and it failed its check on changes. For about 35 chalcogenide glasses and films at room temperature, it gave a median of about 0.75 of the measured value, and 0.6 to 1.15 for eight in ten. Most bulk selenides read about 0.7, as did Ge₂Sb₂Te₅, the best-measured film, while one laboratory's films and two Te-rich glasses mostly read high. It followed the changes among bulk Ge–Ga–Se glasses, but among like tellurides it did worse than assuming none. Other temperatures are unchecked, and many such glasses soften or crystallise below 600 K.", "at_300_k_w_per_m_k": 0.113, "along_x_y_and_z_at_300_k_w_per_m_k": [0.124, 0.109, 0.106], "by_temperature_w_per_m_k": {"100 K": 0.0995, "150 K": 0.106, "200 K": 0.109, "250 K": 0.112, "300 K": 0.113, "400 K": 0.115, "500 K": 0.116, "600 K": 0.116}}, "dielectric_response": {"method": "Perturbation theory in r²SCAN+rVV10 by our DFT code, on one shifted k-point, with the ions' part from the harmonic modes at Γ. One soft mode can dominate that part in a cell.", "known_error": "These weren't checked against measurements, and defect levels in a quenched cell's gap can inflate them. In 99 chalcogenide cells the electronic constant was a median 6% above that of a method in VASP, and the static one 9%.", "electronic_dielectric_constant": 6.96, "static_dielectric_constant": 9.57, "mean_born_charges_e": {"S": -1.61, "Si": 2.13, "Te": -0.63}}, "run_times": ["r²SCAN+rVV10 relaxation, perturbation theory with a field and Allen–Feldman sums in our DFT code (100 atoms): 821 s on 16 vCPUs (AMD EPYC)."]}